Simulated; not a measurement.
{"material": "amorphous Nb₀.₉Si₀.₁O₂.₄₅ on monolayer MoS₂", "family": "amorphous insulators on monolayer channels", "design": {"channel": "MoS2", "host": "Nb", "guest": "Si", "share": 0.1, "nitrogen": 0}, "what": "one periodic stack of amorphous Nb₀.₉Si₀.₁O₂.₄₅ and monolayer MoS₂, with two interfaces", "formula": "Mo12Nb28H8O80S24Si3", "method": "A stack is periodic, with one perfect trigonal prismatic sheet of 12 formula units between the two faces of a film of the insulator. The film was melted and quenched alone by the learned potential PET-MAD, with every mass set to 25 u, and four hydrogens on each face, which extra anions balance (two H₂O in an oxide). Restraints kept it within 21 Å, the anions apart, and each hydrogen on an anion near its face. That potential, with D3's dispersion, laid the sheet on the film and set the stack's height. Then r²SCAN+rVV10 relaxed its atoms for up to about eight steps at Γ, and r²SCAN at one other k-point lined up the sheet and the film's middle by the potentials at their atoms. The insulator's edges are medians over 6 cells of the glass alone, which PET-MAD quenched and r²SCAN relaxed. They are from PBE0 with 1/ε∞ of exact exchange, in one snapshot of PET-MAD's zero-point and 300 K vibrations. The sheet is cut from the 2H crystal, as r²SCAN+rVV10 relaxes that. Its edges are the free sheet's in HSE06, each moved as spin–orbit coupling moves r²SCAN's. The code is our DFT code, but for the crystal, the spin–orbit shifts and the glass's ε∞, which are VASP's.", "check_against_measurements": {"summary": "This method failed its check, against 20 barriers for holes by photoemission on MoS₂ and WS₂ of one or more layers. A change of insulator was 1.31 eV off (root mean square), where 0.5 was allowed and predicting no change gives 1.28. The values were 1.0 eV off, and the worst, one each of TiO₂ and ZnO, 2.5 eV. Three changes of channel on silica were 0.95 eV off, against 0.57. Six conduction edges by internal photoemission were from 0.4 eV too low to 1.4 eV too high. These figures are from before hydrogen was tethered to the anions in the melt. The channel's gap, which the barrier for electrons subtracts, is unchecked, as are the density, the permittivity and the bonds.", "properties": {}}, "caveats": ["The barriers rest on the dipoles of the film's faces, which the potential and the assumed amount of hydrogen set, and the standard errors leave that out. The potential feels no long-range field, and nothing keeps a film unpolarised. So a stack's barriers are for the film's middle, between faces whose own can differ by 2 eV. An insulator that is grown on a sheet may meet it quite differently, and its screening of the sheet's gap isn't included.", "A stack has a gap if r²SCAN gives it over 0.3 eV at its one k-point. The others are averaged in, and the mean is unsound if they are the majority.", "By our own rule, a cell is partly crystallised if its cations' strongest Bragg peak is over half a perfect crystal's. Glassy ones have 0.15 to 0.4 of it, and some lie between.", "The hybrid's gaps of these glasses can miss those of real films by about 2 eV either way. Silica's is 9.9 eV against a measured 8.9 (Afanas'ev and Stesmans, 2000).", "The quick quench leaves defects in some films, such as molecules of water, or silicon with under four anions."], "this_stack": {"electron_barrier_ev": 0.128, "hole_barrier_ev": 3.004, "r2scan_gap_at_one_k_point_ev": 1.597}, "mean_of_all_stacks": {"electron_barrier_ev": 0.365, "hole_barrier_ev": 2.767, "percent_with_a_gap": 100.0}, "partly_crystallised": false, "strongest_bragg_peak_of_the_cations": 0.284, "closest_pair_across_without_hydrogen": {"atoms": "S–O", "angstrom": 2.78}, "hydrogens_on_no_anion": 0, "oxygens_with_two_or_more_hydrogens": 2, "silicons_with_under_four_anions": 0, "quench_ps": 14.1, "structure_from_learned_potential": {"lattice_angstrom": [[11.0, 0.0, 0.0], [-5.5, 9.526, 0.0], [0.0, 0.0, 25.142]], "sites_fractional": [["Mo", 0.1792, 0.6754, 0.0593], ["S", 0.8458, 0.3404, 0.9969], ["S", 0.8458, 0.3427, 0.1208], ["Mo", 0.3463, 0.0094, 0.0595], ["S", 0.0126, 0.6758, 0.9973], ["S", 0.0115, 0.6755, 0.1206], ["Mo", 0.1784, 0.1755, 0.0589], ["S", 0.8451, 0.8426, 0.9973], ["S", 0.8453, 0.8414, 0.1209], ["Mo", 0.3449, 0.5084, 0.0591], ["S", 0.0119, 0.1761, 0.9974], ["S", 0.0125, 0.1759, 0.1212], ["Mo", 0.5129, 0.843, 0.0598], ["S", 0.1786, 0.5088, 0.9976], ["S", 0.1783, 0.5089, 0.121], ["Mo", 0.5126, 0.3414, 0.0584], ["S", 0.1794, 0.009, 0.9972], ["S", 0.1782, 0.009, 0.1208], ["Mo", 0.6794, 0.6745, 0.0589], ["S", 0.3448, 0.3421, 0.997], ["S", 0.3463, 0.3422, 0.1208], ["Mo", 0.8456, 0.0092, 0.0594], ["S", 0.5121, 0.676, 0.9976], ["S", 0.5129, 0.6755, 0.1207], ["Mo", 0.6791, 0.1759, 0.0594], ["S", 0.3472, 0.8427, 0.9982], ["S", 0.3455, 0.8427, 0.1215], ["Mo", 0.8457, 0.5075, 0.0582], ["S", 0.5125, 0.1747, 0.9971], ["S", 0.5133, 0.1768, 0.121], ["Mo", 0.0121, 0.8424, 0.0589], ["S", 0.6788, 0.5084, 0.9963], ["S", 0.6806, 0.5071, 0.1195], ["Mo", 0.012, 0.3418, 0.0592], ["S", 0.6788, 0.0099, 0.9981], ["S", 0.6792, 0.0098, 0.1215], ["O", 0.9614, 0.5559, 0.8467], ["O", 0.85, 0.7379, 0.8731], ["Nb", 0.6495, 0.5415, 0.6456], ["O", 0.2904, 0.233, 0.3988], ["Nb", 0.45, 0.1259, 0.4222], ["Nb", 0.8755, 0.428, 0.6841], ["Nb", 0.8116, 0.5753, 0.5442], ["O", 0.9037, 0.4852, 0.5208], ["O", 0.4452, 0.1741, 0.5], ["O", 0.6933, 0.4047, 0.6758], ["O", 0.605, 0.2789, 0.2862], ["O", 0.8431, 0.3148, 0.6202], ["Nb", 0.2951, 0.2448, 0.8089], ["O", 0.1151, 0.3903, 0.357], ["O", 0.7733, 0.7572, 0.4089], ["Nb", 0.2883, 0.6208, 0.6894], ["O", 0.4634, 0.4127, 0.6285], ["O", 0.4692, 0.0032, 0.876], ["O", 0.6516, 0.6266, 0.707], ["O", 0.1713, 0.6213, 0.5011], ["O", 0.3465, 0.297, 0.7281], ["Nb", 0.3404, 0.6974, 0.4566], ["O", 0.7338, 0.871, 0.4986], ["O", 0.3543, 0.5575, 0.2396], ["O", 0.8652, 0.2849, 0.7292], ["O", 0.1311, 0.295, 0.262], ["O", 0.8043, 0.0829, 0.4332], ["O", 0.6059, 0.001, 0.7784], ["Nb", 0.073, 0.6796, 0.3579], ["Nb", 0.1265, 0.0277, 0.3921], ["O", 0.5982, 0.7162, 0.3118], ["Nb", 0.5125, 0.5445, 0.2706], ["O", 0.9917, 0.9675, 0.449], ["O", 0.4298, 0.636, 0.7299], ["O", 0.404, 0.1808, 0.8382], ["O", 0.6361, 0.5132, 0.3356], ["Si", 0.0216, 0.5128, 0.4755], ["O", 0.8807, 0.0514, 0.788], ["O", 0.6079, 0.3059, 0.4036], ["Nb", 0.9845, 0.9832, 0.7302], ["O", 0.2533, 0.7346, 0.4027], ["O", 0.8926, 0.8263, 0.7806], ["O", 0.3678, 0.7347, 0.8389], ["Nb", 0.8798, 0.6504, 0.8148], ["O", 0.4115, 0.0668, 0.3493], ["Nb", 0.4293, 0.2618, 0.5589], ["O", 0.1688, 0.5759, 0.7575], ["O", 0.3883, 0.492, 0.3503], ["Nb", 0.6785, 0.1477, 0.601], ["O", 0.1847, 0.6897, 0.2999], ["O", 0.9886, 0.0144, 0.8903], ["O", 0.9869, 0.5805, 0.4246], ["Nb", 0.6677, 0.0099, 0.4854], ["O", 0.7223, 0.174, 0.5231], ["O", 0.1404, 0.0841, 0.7768], ["O", 0.3551, 0.0536, 0.2292], ["O", 0.1483, 0.4659, 0.8647], ["Nb", 0.7614, 0.0803, 0.7326], ["O", 0.2499, 0.002, 0.4354], ["O", 0.6548, 0.9631, 0.5772], ["Si", 0.4059, 0.4794, 0.4805], ["O", 0.9052, 0.5807, 0.7356], ["O", 0.6232, 0.758, 0.8137], ["O", 0.8516, 0.6117, 0.6154], ["O", 0.4141, 0.7081, 0.6246], ["O", 0.687, 0.5331, 0.8004], ["Nb", 0.8477, 0.914, 0.8505], ["O", 0.0467, 0.8695, 0.6921], ["O", 0.4068, 0.4536, 0.8115], ["Nb", 0.9482, 0.2571, 0.3942], ["Nb", 0.5879, 0.6462, 0.3822], ["O", 0.6542, 0.0732, 0.6723], ["Nb", 0.0978, 0.7393, 0.717], ["O", 0.6262, 0.4419, 0.5517], ["O", 0.0847, 0.1451, 0.6817], ["Nb", 0.5376, 0.9047, 0.8447], ["O", 0.0338, 0.1431, 0.3715], ["O", 0.2735, 0.1708, 0.6049], ["O", 0.6659, 0.6961, 0.5987], ["O", 0.8646, 0.7327, 0.5028], ["Nb", 0.3873, 0.1514, 0.2862], ["O", 0.5324, 0.1791, 0.5995], ["O", 0.2257, 0.4354, 0.6593], ["Nb", 0.5584, 0.5968, 0.7775], ["Nb", 0.2633, 0.2857, 0.6637], ["O", 0.2834, 0.7966, 0.6946], ["Nb", 0.1625, 0.6111, 0.8319], ["O", 0.4582, 0.6086, 0.5237], ["O", 0.8212, 0.2843, 0.3575], ["O", 0.3425, 0.3423, 0.5174], ["O", 0.0659, 0.8447, 0.3589], ["O", 0.3865, 0.3333, 0.2786], ["O", 0.1948, 0.2645, 0.8625], ["O", 0.5377, 0.0258, 0.4371], ["O", 0.5337, 0.5084, 0.4421], ["O", 0.1917, 0.7757, 0.892], ["O", 0.996, 0.3596, 0.459], ["O", 0.1066, 0.7741, 0.7892], ["Nb", 0.2362, 0.3111, 0.3407], ["O", 0.1972, 0.1057, 0.3142], ["Nb", 0.7127, 0.3915, 0.3403], ["O", 0.4706, 0.84, 0.5084], ["O", 0.9012, 0.5486, 0.3255], ["O", 0.0633, 0.571, 0.6657], ["Si", 0.8397, 0.8386, 0.4641], ["Nb", 0.5463, 0.7597, 0.5722], ["O", 0.2915, 0.5035, 0.4483], ["O", 0.8185, 0.9678, 0.6951], ["O", 0.5137, 0.7462, 0.4154], ["O", 0.6278, 0.5738, 0.2194], ["O", 0.7024, 0.9428, 0.8839], ["H", 0.1413, 0.23, 0.2391], ["H", 0.1912, 0.3888, 0.2462], ["H", 0.2614, 0.6713, 0.2962], ["H", 0.362, 0.5988, 0.2051], ["H", 0.4326, 0.1155, 0.8551], ["H", 0.1694, 0.3413, 0.8669], ["H", 0.1183, 0.798, 0.898], ["H", 0.2815, 0.8642, 0.8892]]}, "structure_after_r2scan": {"lattice_angstrom": [[11.0, 0.0, 0.0], [-5.5, 9.526, 0.0], [0.0, 0.0, 25.142]], "sites_fractional": [["Mo", 0.1788, 0.7161, 0.0562], ["S", 0.8449, 0.3811, 0.993], ["S", 0.8454, 0.3833, 0.1175], ["Mo", 0.3453, 0.0499, 0.0567], ["S", 0.0132, 0.717, 0.9937], ["S", 0.0105, 0.715, 0.1177], ["Mo", 0.1781, 0.2155, 0.0552], ["S", 0.8444, 0.8822, 0.994], ["S", 0.844, 0.8811, 0.1178], ["Mo", 0.3448, 0.5489, 0.0554], ["S", 0.0112, 0.2155, 0.9931], ["S", 0.0122, 0.2156, 0.1178], ["Mo", 0.5121, 0.8828, 0.0562], ["S", 0.1781, 0.5495, 0.9938], ["S", 0.1781, 0.5484, 0.1178], ["Mo", 0.5119, 0.3824, 0.0548], ["S", 0.1793, 0.0488, 0.9937], ["S", 0.1775, 0.0496, 0.1181], ["Mo", 0.678, 0.7147, 0.0551], ["S", 0.3445, 0.3827, 0.993], ["S", 0.3454, 0.3821, 0.1172], ["Mo", 0.8448, 0.049, 0.0558], ["S", 0.511, 0.7162, 0.9931], ["S", 0.5118, 0.7148, 0.1176], ["Mo", 0.6782, 0.216, 0.0559], ["S", 0.3458, 0.8837, 0.9952], ["S", 0.3453, 0.8827, 0.1187], ["Mo", 0.8452, 0.5486, 0.0545], ["S", 0.5113, 0.2146, 0.9935], ["S", 0.5124, 0.2178, 0.1182], ["Mo", 0.0116, 0.8828, 0.0557], ["S", 0.6783, 0.5485, 0.9923], ["S", 0.6796, 0.5483, 0.1158], ["Mo", 0.0115, 0.3818, 0.0556], ["S", 0.6781, 0.0497, 0.9941], ["S", 0.6788, 0.0497, 0.1182], ["O", 0.9668, 0.542, 0.8469], ["O", 0.8615, 0.7324, 0.8749], ["Nb", 0.6488, 0.5278, 0.6465], ["O", 0.2884, 0.228, 0.3996], ["Nb", 0.4472, 0.1113, 0.4233], ["Nb", 0.8777, 0.4158, 0.6853], ["Nb", 0.8086, 0.5703, 0.5457], ["O", 0.9011, 0.4803, 0.5225], ["O", 0.4444, 0.1599, 0.5012], ["O", 0.6945, 0.3936, 0.6763], ["O", 0.6012, 0.2675, 0.2884], ["O", 0.8433, 0.3014, 0.6211], ["Nb", 0.3028, 0.2253, 0.8072], ["O", 0.1146, 0.3866, 0.3596], ["O", 0.7712, 0.7485, 0.4098], ["Nb", 0.2922, 0.6079, 0.6914], ["O", 0.4618, 0.4006, 0.6297], ["O", 0.4673, 0.982, 0.8781], ["O", 0.6547, 0.6169, 0.7074], ["O", 0.1696, 0.6098, 0.5032], ["O", 0.3442, 0.2749, 0.7267], ["Nb", 0.3386, 0.6885, 0.459], ["O", 0.7318, 0.86, 0.4995], ["O", 0.3556, 0.5485, 0.2385], ["O", 0.8649, 0.2718, 0.7304], ["O", 0.1255, 0.2878, 0.2634], ["O", 0.8013, 0.0747, 0.4346], ["O", 0.6031, 0.9862, 0.78], ["Nb", 0.0729, 0.6706, 0.3593], ["Nb", 0.1253, 0.0209, 0.3921], ["O", 0.5992, 0.7065, 0.3126], ["Nb", 0.5116, 0.5342, 0.2713], ["O", 0.9894, 0.9632, 0.449], ["O", 0.4344, 0.6265, 0.7317], ["O", 0.4181, 0.1579, 0.8264], ["O", 0.6323, 0.5008, 0.3388], ["Si", 0.0186, 0.5044, 0.4774], ["O", 0.8783, 0.0382, 0.7878], ["O", 0.6044, 0.2897, 0.4046], ["Nb", 0.9817, 0.9693, 0.7302], ["O", 0.2516, 0.7275, 0.4056], ["O", 0.8945, 0.8146, 0.7816], ["O", 0.3694, 0.715, 0.839], ["Nb", 0.8899, 0.6434, 0.8172], ["O", 0.4008, 0.053, 0.3508], ["Nb", 0.4303, 0.2499, 0.5595], ["O", 0.1703, 0.5605, 0.7573], ["O", 0.3863, 0.486, 0.3516], ["Nb", 0.6778, 0.1359, 0.6024], ["O", 0.1849, 0.6827, 0.3017], ["O", 0.9949, 0.0162, 0.8872], ["O", 0.9861, 0.5713, 0.4258], ["Nb", 0.6649, 0.9984, 0.4861], ["O", 0.7144, 0.1611, 0.5242], ["O", 0.1369, 0.0735, 0.7774], ["O", 0.3487, 0.0458, 0.2306], ["O", 0.1535, 0.442, 0.8633], ["Nb", 0.7584, 0.0665, 0.7345], ["O", 0.2464, 0.9965, 0.4374], ["O", 0.6604, 0.9536, 0.5791], ["Si", 0.406, 0.4702, 0.4814], ["O", 0.9081, 0.5685, 0.7365], ["O", 0.6246, 0.743, 0.8165], ["O", 0.8523, 0.6007, 0.6167], ["O", 0.4234, 0.6968, 0.6265], ["O", 0.6959, 0.5264, 0.8022], ["Nb", 0.8507, 0.904, 0.8517], ["O", 0.0464, 0.8576, 0.6925], ["O", 0.4114, 0.4346, 0.8084], ["Nb", 0.9473, 0.2505, 0.3959], ["Nb", 0.5855, 0.6388, 0.3831], ["O", 0.6537, 0.0589, 0.6733], ["Nb", 0.0987, 0.7271, 0.7168], ["O", 0.6249, 0.4284, 0.5532], ["O", 0.0809, 0.1332, 0.6825], ["Nb", 0.538, 0.8875, 0.8465], ["O", 0.0322, 0.1374, 0.3724], ["O", 0.2718, 0.1576, 0.6049], ["O", 0.6718, 0.6802, 0.5963], ["O", 0.87, 0.7281, 0.5031], ["Nb", 0.3847, 0.1433, 0.2874], ["O", 0.5317, 0.1685, 0.6019], ["O", 0.2271, 0.4236, 0.6608], ["Nb", 0.5652, 0.5846, 0.779], ["Nb", 0.2605, 0.2701, 0.6633], ["O", 0.283, 0.7821, 0.6942], ["Nb", 0.1662, 0.5889, 0.8332], ["O", 0.4595, 0.5983, 0.525], ["O", 0.821, 0.2761, 0.3588], ["O", 0.3447, 0.3324, 0.5181], ["O", 0.0644, 0.8355, 0.3612], ["O", 0.3831, 0.325, 0.2809], ["O", 0.2232, 0.2473, 0.8678], ["O", 0.5289, 0.0048, 0.4377], ["O", 0.5327, 0.4989, 0.4425], ["O", 0.1907, 0.7496, 0.8919], ["O", 0.9927, 0.3504, 0.4614], ["O", 0.109, 0.7632, 0.7887], ["Nb", 0.2336, 0.3051, 0.3416], ["O", 0.1921, 0.0974, 0.3155], ["Nb", 0.7105, 0.3825, 0.3416], ["O", 0.4697, 0.8286, 0.5118], ["O", 0.8999, 0.5393, 0.3275], ["O", 0.0621, 0.5568, 0.6656], ["Si", 0.8401, 0.8309, 0.4647], ["Nb", 0.5522, 0.7502, 0.5731], ["O", 0.2906, 0.495, 0.4502], ["O", 0.815, 0.9522, 0.6962], ["O", 0.5128, 0.7386, 0.4176], ["O", 0.6324, 0.5564, 0.224], ["O", 0.7055, 0.932, 0.8848], ["H", 0.1222, 0.2143, 0.2414], ["H", 0.1877, 0.3768, 0.2449], ["H", 0.2498, 0.6521, 0.2909], ["H", 0.3674, 0.5864, 0.2029], ["H", 0.436, 0.0947, 0.85], ["H", 0.1892, 0.315, 0.8735], ["H", 0.12, 0.7473, 0.9159], ["H", 0.2773, 0.8407, 0.8944]]}, "definitions": "The barrier for holes is the channel's valence edge less the insulator's, and that for electrons is the insulator's conduction edge less the channel's. By our own rule, the glass's valence edge passes over one filled level for every 20 anions, which in oxides usually puts it 0.2 to 0.7 eV under the highest, and with nitrogen can put it further. Its conduction edge passes over up to as many empty levels that are spread over fewer than ten atoms.", "run_times": ["r²SCAN and HSE06 on the channel in our DFT code, 2 runs (3 to 12 atoms): 8 to 30 s each on 16 vCPUs (AMD EPYC, Intel Xeon).", "melt, quench and vibrations of the glass with PET-MAD, 6 runs (100 atoms): 766 to 1,734 s each on 4 vCPUs (AMD EPYC, Intel Xeon).", "r²SCAN relaxation of the glass in our DFT code, 6 runs (100 atoms): 225 to 1,044 s each on 16 vCPUs (AMD EPYC, Intel Xeon).", "levels of the glass in our DFT code, once with HSE06 and twice with dielectric-dependent PBE0, 6 runs (100 atoms): 267 to 774 s each on 16 vCPUs (AMD EPYC, Intel Xeon).", "melt and quench of the film with PET-MAD, 16 runs (119 atoms): 1,344 to 2,400 s each on 4 vCPUs (AMD EPYC).", "relaxation of the sheet on the film with PET-MAD and D3, 16 runs (155 atoms): 226 to 376 s each on 4 vCPUs (AMD EPYC, Intel Xeon).", "r²SCAN+rVV10 relaxation of the stack in our DFT code, 16 runs (155 atoms): 56 to 129 s each on 16 vCPUs (AMD EPYC, Intel Xeon)."]}